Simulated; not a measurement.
{"material": "amorphous Si₄₅Y₃₅B₂₀ oxide", "nominal_atomic_percent": {"B": 7.34, "O": 63.3, "Si": 16.51, "Y": 12.84}, "how_its_cells_were_made": "The learned potential PET-MAD-S 1.6 cooled 6 melts of about 99 atoms (starting temperature 4100 to 4400 K) at 110 to 120 K/ps, with its pressure corrected to DFT's, to 45% of their starting temperature, and then to 300 K in a few ps. VASP, in r²SCAN+rVV10 without spin, then relaxed each glass's atoms and volume at 0 K. Springs kept the hot anions from pairing. So fast a quench leaves more disorder than a real glass has, and the composition may really crystallise or unmix.", "cell": "Number 4 of 6. One cell's values scatter about the glass's.", "atoms_in_the_cell": {"B": 7, "O": 64, "Si": 17, "Y": 13}, "structure": {"method": "A learned potential's quench, last relaxed in r²SCAN+rVV10 by our DFT code.", "cubic_cell_side_angstrom": 10.838, "positions_angstrom": {"B": [[6.35, 8.6, 3.25], [2.94, 3.09, 8.39], [1.97, 4.94, 9.93], [10.82, 6.44, 2.92], [7.86, 6.15, 7.39], [4.67, 4.92, 8.81], [2.67, 9.31, 3.22]], "O": [[1.45, 4.38, 0.22], [4.03, 7.56, 5.37], [2.76, 5.13, 5.87], [8.42, 10.63, 1.57], [7.4, 9.35, 6.12], [7.99, 1.39, 9.98], [0.09, 0.28, 1.04], [9.3, 7.66, 5.78], [4.94, 1.49, 10.48], [10.66, 7.96, 8.16], [7.34, 2.93, 1.46], [5.97, 0.7, 1.95], [0.09, 8.46, 10.81], [4.14, 8.25, 10.35], [9.08, 9.64, 4.08], [2.75, 0.18, 0.38], [0.89, 10.24, 9.03], [2.2, 6.26, 9.84], [6.74, 9.94, 10.55], [6.16, 3.72, 6.11], [1.87, 3.29, 4.38], [6.98, 6.58, 6.49], [7.22, 7.77, 3.93], [6.6, 2.27, 3.93], [4.6, 5.25, 3.81], [0.87, 7.12, 5.89], [1.62, 9.88, 2.46], [6.92, 0.0, 8.07], [10.44, 2.74, 10.08], [3.26, 8.23, 2.7], [3.88, 10.53, 8.9], [10.51, 1.36, 7.28], [8.06, 4.14, 9.51], [4.32, 5.88, 7.94], [8.45, 2.41, 5.93], [6.5, 8.82, 1.89], [7.86, 6.68, 8.71], [1.13, 0.95, 5.01], [5.97, 5.8, 1.61], [10.25, 5.37, 9.76], [0.8, 7.37, 2.36], [2.61, 2.72, 6.98], [8.03, 4.44, 4.28], [9.48, 6.69, 3.0], [0.36, 4.12, 6.43], [0.09, 9.75, 6.23], [9.07, 9.77, 9.35], [4.89, 10.02, 6.31], [0.54, 5.42, 3.62], [1.95, 1.66, 2.42], [5.62, 8.6, 8.29], [2.99, 9.82, 4.45], [2.63, 1.89, 9.15], [4.93, 3.36, 2.0], [10.33, 1.98, 3.38], [4.34, 3.56, 8.66], [2.89, 8.43, 7.9], [9.83, 4.13, 1.31], [5.47, 5.19, 9.89], [3.31, 5.72, 1.7], [8.85, 5.22, 7.17], [5.45, 9.33, 3.91], [8.18, 6.38, 0.28], [2.08, 4.24, 8.73]], "Si": [[3.58, 0.87, 9.99], [1.62, 0.4, 1.49], [10.71, 8.23, 6.52], [4.68, 5.02, 2.21], [4.33, 9.1, 5.07], [8.63, 5.64, 9.75], [7.29, 3.21, 5.12], [1.09, 1.99, 3.78], [7.76, 10.72, 9.47], [1.88, 3.76, 5.93], [8.23, 8.59, 4.96], [4.06, 8.92, 8.86], [10.7, 4.15, 10.8], [6.86, 10.34, 1.31], [6.14, 2.29, 2.39], [6.22, 9.68, 7.19], [10.63, 9.16, 9.36]], "Y": [[6.26, 3.05, 10.14], [6.15, 7.22, 10.55], [2.6, 6.32, 3.88], [9.38, 1.84, 1.05], [9.61, 3.13, 7.94], [9.83, 5.44, 5.22], [2.3, 7.6, 0.69], [10.15, 9.17, 1.97], [8.05, 5.17, 2.17], [1.56, 0.43, 7.3], [5.18, 5.59, 5.9], [2.17, 6.47, 7.61], [9.78, 0.7, 5.32]]}}, "density": {"method": "The volume that VASP's r²SCAN+rVV10 gave after the learned potential's quench.", "known_error": "It was 4% from the measured density (root mean square) in 45 oxide glasses and dense films.", "g_per_cm3": 3.56}, "thermal_conductivity": {"method": "Calculated by the harmonic theory of Allen and Feldman, in r²SCAN+rVV10 without spin, by our plane-wave PAW DFT code. That relaxed the cell's atoms again at its volume, to 0.003 eV/Å, and found its force constants by perturbation theory, at 500 eV and Γ. They were interpolated to 4×4×4 wavevectors, with the long-ranged forces of the Born charges. A mode's diffusivity sums its couplings to the others by the heat flux, and we gave that sum's delta function a Gaussian's standard deviation of 1.4 meV, which is four spacings of the lower half of the modes. The modes have Bose–Einstein statistics, and the structure is frozen at every temperature. Anharmonicity, the long free paths of sound waves, any electrons' heat and a film's interfaces are left out.", "known_error": "It usually reads low, and it failed its check on films. For about 55 bulk oxide glasses at room temperature, it gave a median 0.8 of the measured value, and 0.65 to 1.1 for eight in ten. About a quarter of those were measured as diffusivities, which we multiplied by our own heat capacities. For 19 oxide and nitride films the median was 0.8 too, but that range was 0.5 to 1.6, and it predicted the changes between one laboratory's films no better than assuming none. In–Zn and In–Ga–Zn oxides read 0.45 to 0.75, and no oxide of Hf or Zr could be checked. Other temperatures are nearly unchecked, and the cold values can be much lower still, as Si₃N₄'s was at 100 K.", "at_300_k_w_per_m_k": 0.7, "along_x_y_and_z_at_300_k_w_per_m_k": [0.655, 0.633, 0.814], "by_temperature_w_per_m_k": {"100 K": 0.372, "150 K": 0.503, "200 K": 0.592, "250 K": 0.654, "300 K": 0.7, "400 K": 0.763, "500 K": 0.801, "600 K": 0.826}}, "dielectric_response": {"method": "Perturbation theory in r²SCAN+rVV10 by our DFT code, on a shifted 2×2×2 mesh, with the ions' part from the harmonic modes at Γ. One soft mode can dominate that part in a cell.", "known_error": "These weren't themselves checked against measurements. In 356 oxide cells both constants were a median 2% above those of a method in VASP, whose static constant erred by about 25% against measured oxides. That one was 1.6 to 1.8 times too high for five of nine films with much La or Zr, and only 0.4 to 0.6 of the four highest measured constants, those of Nb₂O₅, SrTa₂O₆, LaLuO₃ and a bismuth borate.", "electronic_dielectric_constant": 2.89, "static_dielectric_constant": 9.09, "mean_born_charges_e": {"B": 2.18, "O": -1.85, "Si": 3.26, "Y": 3.67}}, "run_times": ["r²SCAN+rVV10 relaxation, perturbation theory with a field and Allen–Feldman sums in our DFT code (101 atoms): 437 s on 16 vCPUs (AMD EPYC)."]}